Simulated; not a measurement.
{"formula": "V2CP", "space_group": "P6_3/mmc", "property": "optical response and colour of a metal", "method": {"name": "r²SCAN", "program": "dft", "known_error": "In our tests on 21 metals, its reflectance near 633 nm missed the measured one by 4 percentage points in the median, but by 19 to 28 in copper, TiN and AuAl₂, and in an earlier test by 38 in VN."}, "notes": ["The spectrum is that of independent particles, without local fields or spin–orbit coupling. The free electrons' damping isn't calculated, but taken as 0.1 eV. The transitions between bands are smeared by 0.1 eV, and their lifetimes, which would smooth peaks and dips, are left out.", "A reflectance is a flat surface's at normal incidence, and the colour is that of its mirror reflection in daylight. They and ε are means over polarisations. The film is free-standing and has that mean ε, and the sunlight is AM1.5G. The sphere is far smaller than the wavelength, and a value for a range is a mean over photon energy. The dip is the lowest clear local minimum from 390 to 750 nm, and its place is only rough.", "The lowest plasmon is taken as the first energy at which ε₁ rises through zero with an ε₂ under 2, or under 5 if that zero is sharp. The strongest peak of energy loss can lie far higher. Over 8 eV ε₁ often grazes zero, so the plasmon can be many eV wide, and another zero could have counted. Its energy hasn't been tested against measurement."], "values": {"unscreened_plasma_energy_of_free_electrons_eV": 4.19, "least_unscreened_plasma_energy_over_polarisations_eV": 3.84, "polarisation_of_plasmon_and_onset": "along c", "lowest_plasmon_eV": 20.24, "interband_onset_eV": null, "reflectance_percent": {"450 nm": 44, "550 nm": 52, "633 nm": 52, "650 nm": 52}, "permittivity_at_633_nm": {"ε1": 2.3, "ε2": 20}, "dip_in_reflectance": {"wavelength_nm": 420, "reflectance_percent": 41}, "interband_ε2": {"0.5 eV": 34, "0.75 eV": 32, "1 eV": 44, "1.25 eV": 39, "1.5 eV": 28, "2 eV": 20, "3 eV": 11, "5 eV": 12}, "colour_CIELAB": {"L*": 77, "a*": -3, "b*": 7, "C*": 8}, "sunlight_absorbed_by_an_opaque_piece_percent": 44, "daylight_through_a_10_nm_film_percent": 24, "width_of_hyperbolic_range_eV": 0.0, "absorption_of_a_small_sphere_in_water_um2_per_um3": {"400 to 700 nm": 14, "700 to 1350 nm": 4.7}, "mean_interband_ε2_from_800_to_2500_nm": 36}, "structure": {"cell": {"a": 3.068, "c": 10.817}, "sites": [["V", "4f", "1/3", "2/3", 0.5984], ["C", "2a", 0, 0, 0], ["P", "2c", "1/3", "2/3", 0.25]], "relaxed_in": "r²SCAN", "starting_structure": "a calculated one from the Materials Project"}, "ground_state": {"method": "r²SCAN", "program": "dft", "energy_above_hull_meV_per_atom": 0, "magnetic_order": "none"}, "notes_on_the_results": {"notes": ["The free electrons' plasma energy is 4.19 eV (3.8 across c and 4.8 along c). The plasmon is given for light polarised along c, where the crystal conducts best. That polarisation's ε₁ first rises through zero at 0.69 eV, but with an ε₂ of 44 that is too damped to count as a plasmon. The lowest zero that is sharp, or has little loss, is the plasmon at 20.24 eV.", "Up to 8 eV, the mean ε₂ of the transitions between bands has local peaks of 45 at 1.1 eV, 18 at 4.0 eV and 16 at 5.3 eV. For light polarised along c, the ε₂ of the transitions between bands is already over 1 at 0.3 eV, the lowest energy that is looked at, so no onset is given. A clear window, in which it stays under 1 just above the plasmon, is looked for only where the plasmon lies under 5 eV.", "At 633 nm, by axis, ε is 5.7 + 18i across c and −4.6 + 24i along c. Depending on the polarisation, it reflects 48% across c and 60% along c, a contrast of 12 points.", "The absorption of a small sphere of it in water has no strong, clear peak between 0.5 and 5 eV, but rises to 37 μm² per μm³ by 5 eV. The sphere's plasmon needs ε₁ near −3.5 and a small ε₂.", "From 1.19 eV to 3.61 eV, ε₁ is negative for one polarisation and positive for another, and that is the widest of several such stretches. But to count as hyperbolic it has to be larger in size than ε₂ in both, and no such range is 0.05 eV wide. Within that stretch it comes nearest at 2.72 eV, where ε is 4.3 + 11i across c and −5.0 + 15i along c."]}, "run_times": {"this_property": ["r²SCAN single point with independent-particle optics (8 atoms, 784 k-points, 50 empty bands): 3.9 min on 4 vCPUs (AMD EPYC)."]}}